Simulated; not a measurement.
{"formula": "SnMo(PO4)2", "space_group": "C2/m", "property": "lattice thermal conductivity", "of": {"temperature_K": 300}, "method": {"name": "harmonic phonons by finite displacements in r²SCAN+U", "program": "Our DFT code for the forces and phonopy 4.13 for the interpolation, with our own scripts for the force constants and sums", "known_error": "In our tests of r²SCAN, 11 of 136 crystals with a measured structure had an imaginary mode, and in 7 crystals whose lowest mode was at 20i to 73i cm⁻¹, VASP's lay within 9 cm⁻¹ of it."}, "notes": ["Its magnetic state has less symmetry than its space group, as has any distortion that comes with it, which can split modes, and where it makes two kinds of one named point, the softer is listed.", "Wavevectors q are in the reciprocal axes of the conventional cell.", "The values leave out spin–orbit coupling.", "The remaining notes are on the crystal's structure and ground state.", "The gap in r²SCAN+U may be too narrow, but a U on Mo or W can also open a gap in a crystal that is really a metal.", "r²SCAN+U can choose the wrong magnetic order, or give one to a crystal that really has none."], "values": {"conductivity_W_per_m_K": null}, "structure": {"cell": {"a": 8.051, "b": 5.332, "c": 7.435, "beta": 92.46}, "sites": [["Sn", "2a", 0, 0, 0], ["Mo", "2c", 0, 0, 0.5], ["P", "4i", 0.3646, 0, 0.7215], ["O", "4i", 0.2396, 0, 0.5574], ["O", "4i", 0.2905, 0, 0.9039], ["O", "8j", 0.0264, 0.2616, 0.2984]], "relaxed_in": "r²SCAN+U (U = 2.7 eV on Mo)", "starting_structure": "a calculated one from the Alexandria database"}, "ground_state": {"method": "r²SCAN+U", "program": "our DFT code", "energy_above_hull_meV_per_atom": 92, "magnetic_order": "antiferromagnetic"}, "notes_on_the_results": {"notes": ["No conductivity was calculated, since the Boltzmann equation needs every phonon to be real.", "There are imaginary modes at 8 of the 8 wavevectors that were calculated. The lowest calculated mode is 342i cm⁻¹ at q = (0, 0, 1/2). It has 99% of its kinetic energy on O. O moves furthest. So the crystal, as calculated, would distort at 0 K."]}, "run_times": {"this_property": ["Our DFT code, r²SCAN+U single point, 178 runs (spin-polarised): from 18 s (24 atoms, 96 k-points) to 2.2 min (48 atoms, 48 k-points) on 16 vCPUs (AMD EPYC), summing to 3.2 h.", "Our DFT code, PBEsol+U single point, 3 runs (24 atoms, spin-polarised): from 9 s (45 k-points) to 23 s (128 k-points) on 16 vCPUs (AMD EPYC), summing to 45 s.", "Our DFT code, PBEsol+U single point, 2 runs (24 atoms, 16 k-points, spin-polarised, light settings): 12 to 14 s each on 4 vCPUs (AMD EPYC).", "Our DFT code, PBEsol+U search for the lowest filling of the orbitals, 2 runs (24 atoms, 12 k-points, spin-polarised, light settings): 9 to 70 s each on 4 vCPUs (AMD EPYC).", "Our DFT code, PBEsol+U relaxation (24 atoms, 45 k-points, spin-polarised, 11 steps): 34 s on 16 vCPUs (AMD EPYC).", "Our DFT code, PBEsol+U single point with band energies, 2 runs (24 atoms, 128 k-points, spin-polarised): 30 s (bands at 53 k-points) and 50 s (bands at 146 k-points) on 16 vCPUs (AMD EPYC).", "Our DFT code, PBEsol+U DFPT permittivity and Born charges with their ground state (24 atoms, 54 k-points, further k-points of its own for the field's response, spin-polarised): 63 s on 16 vCPUs (AMD EPYC).", "phonopy, phonon spectrum and thermal properties from given force constants (12 atoms): 7 s on 4 vCPUs (AMD EPYC).", "phonopy, phonon density of states from given force constants (12 atoms): 5 s on 4 vCPUs (AMD EPYC).", "Together these used 52 vCPU-hours."]}}